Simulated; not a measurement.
{"series": "Core levels of the products of the adsorption of C2H2 on hydroxylated amorphous oxides", "what_changes": "the oxide", "about": "These values are gathered from the members' own records, and the series may have further members that aren't given here. A pair of members is compared in the methods that have both. The methods disagree on it if two put it in opposite orders, each by more than any stated margin, and it's otherwise too close to tell if one is within that margin. Signs are counted likewise. A percentage is null where the mean size is within the margin. Agreement between methods doesn't show that they're right.", "quantities": [{"quantity": "C 1s binding energy from the clean face's vacuum level, in eV", "methods_and_checks": ["Plane-wave PAW DFT in VASP 6.6.1, as the difference of total energies with and without a core hole, corrected on a surface for the hole's periodic images. Each functional takes the same structure, which r²SCAN+rVV10 in our DFT code relaxed, mostly from a learned potential's proposal. Each element's binding energies are tied to one measured line, so the functionals' agreement on their size shows little, and it's their changes between members that test them. The runs have a frozen core, and on our test molecules r²SCAN's 2p shifts of Al, Si, P and S were on average 6 to 7% larger than all-electron PySCF's, by up to 0.6 eV, and some metals' were off by as large a share or more. A small shift whose initial- and final-state parts nearly cancel can be off by a larger one. A member with unlike atoms of an element gives the sort that its note names. Unless the quantity names an element, that atom can be of another element from one member to the next, as the one that binds comes first. Outside metals each face has its own zero, its vacuum level, so a change of binding energy between faces includes that of their potentials, and spectra wouldn't show it as it stands. Members can differ in their site and coverage, and their own records have the known errors."], "members": [{"member": "amorphous Al₂O₃ with 7.2 OH per nm²", "note": "1s of C in C2H2, bonded to H and C, and to O of the surface", "r²SCAN": 290.97, "HSE06": 291.05, "PBEsol": 290.94}, {"member": "amorphous SiO₂ with 4.1 OH per nm²", "note": "1s of C in C2H2, bonded to H and C, and to O of the surface; its sort is unchecked against measurements", "r²SCAN": 292.55, "HSE06": 292.65, "PBEsol": 292.47}], "agreement": {"margin": 0.1, "all methods": {"on_each_member's_sign": {"agree": 2, "disagree": 0}, "on_each_pair's_order": {"agree": 1, "disagree": 0}}, "HSE06 against r²SCAN": {"on_each_member's_sign": {"agree": 2, "disagree": 0}, "on_each_pair's_order": {"agree": 1, "disagree": 0}, "mean_difference": 0.09, "mean_absolute_difference_as_percent_of_the_mean_size": 0.0, "mean_absolute_difference_in_changes_between_members_as_percent_of_their_mean_size": 1.3}, "PBEsol against r²SCAN": {"on_each_member's_sign": {"agree": 2, "disagree": 0}, "on_each_pair's_order": {"agree": 1, "disagree": 0}, "mean_difference": -0.055, "mean_absolute_difference_as_percent_of_the_mean_size": 0.0, "mean_absolute_difference_in_changes_between_members_as_percent_of_their_mean_size": 3.2}}}, {"quantity": "shift from free C2H2's C bonded to H and C, in eV", "methods_and_checks": ["Plane-wave PAW DFT in VASP 6.6.1, as the difference of total energies with and without a core hole, corrected on a surface for the hole's periodic images. Each functional takes the same structure, which r²SCAN+rVV10 in our DFT code relaxed, mostly from a learned potential's proposal. Each element's binding energies are tied to one measured line, so the functionals' agreement on their size shows little, and it's their changes between members that test them. The runs have a frozen core, and on our test molecules r²SCAN's 2p shifts of Al, Si, P and S were on average 6 to 7% larger than all-electron PySCF's, by up to 0.6 eV, and some metals' were off by as large a share or more. A small shift whose initial- and final-state parts nearly cancel can be off by a larger one. A member with unlike atoms of an element gives the sort that its note names. Unless the quantity names an element, that atom can be of another element from one member to the next, as the one that binds comes first. Outside metals each face has its own zero, its vacuum level, so a change of binding energy between faces includes that of their potentials, and spectra wouldn't show it as it stands. Members can differ in their site and coverage, and their own records have the known errors."], "members": [{"member": "amorphous Al₂O₃ with 7.2 OH per nm²", "note": "1s of C in C2H2, bonded to H and C, and to O of the surface; counted from free C2H2's C bonded to H and C", "r²SCAN": -0.39, "HSE06": -0.36, "PBEsol": -0.53}, {"member": "amorphous SiO₂ with 4.1 OH per nm²", "note": "1s of C in C2H2, bonded to H and C, and to O of the surface; counted from free C2H2's C bonded to H and C; its sort is unchecked against measurements", "r²SCAN": 1.19, "HSE06": 1.25, "PBEsol": 1.0}], "agreement": {"margin": 0.1, "all methods": {"on_each_member's_sign": {"agree": 2, "disagree": 0}, "on_each_pair's_order": {"agree": 1, "disagree": 0}}, "HSE06 against r²SCAN": {"on_each_member's_sign": {"agree": 2, "disagree": 0}, "on_each_pair's_order": {"agree": 1, "disagree": 0}, "mean_difference": 0.045, "mean_absolute_difference_as_percent_of_the_mean_size": 5.7, "mean_absolute_difference_in_changes_between_members_as_percent_of_their_mean_size": 1.9}, "PBEsol against r²SCAN": {"on_each_member's_sign": {"agree": 2, "disagree": 0}, "on_each_pair's_order": {"agree": 1, "disagree": 0}, "mean_difference": -0.165, "mean_absolute_difference_as_percent_of_the_mean_size": 20.9, "mean_absolute_difference_in_changes_between_members_as_percent_of_their_mean_size": 3.2}}}, {"quantity": "shift from the substrate's own line, of a surface atom that the species has changed, in eV", "methods_and_checks": ["Plane-wave PAW DFT in VASP 6.6.1, as the difference of total energies with and without a core hole, corrected on a surface for the hole's periodic images. Each functional takes the same structure, which r²SCAN+rVV10 in our DFT code relaxed, mostly from a learned potential's proposal. Each element's binding energies are tied to one measured line, so the functionals' agreement on their size shows little, and it's their changes between members that test them. The runs have a frozen core, and on our test molecules r²SCAN's 2p shifts of Al, Si, P and S were on average 6 to 7% larger than all-electron PySCF's, by up to 0.6 eV, and some metals' were off by as large a share or more. A small shift whose initial- and final-state parts nearly cancel can be off by a larger one. A member with unlike atoms of an element gives the sort that its note names. Unless the quantity names an element, that atom can be of another element from one member to the next, as the one that binds comes first. Outside metals each face has its own zero, its vacuum level, so a change of binding energy between faces includes that of their potentials, and spectra wouldn't show it as it stands. Members can differ in their site and coverage, and their own records have the known errors."], "members": [{"member": "amorphous Al₂O₃ with 7.2 OH per nm²", "note": "2p3/2 of surface Al bonded to 4 O, and to C of the species", "r²SCAN": -0.1, "HSE06": -0.08, "PBEsol": -0.06}, {"member": "amorphous SiO₂ with 4.1 OH per nm²", "note": "1s of surface O bonded to Si, and to C of the species; its sort is unchecked against measurements", "r²SCAN": 0.49, "HSE06": 0.51, "PBEsol": 0.54}], "agreement": {"margin": 0.1, "all methods": {"on_each_member's_sign": {"agree": 1, "disagree": 0, "too_close_to_tell": 1}, "on_each_pair's_order": {"agree": 1, "disagree": 0}}, "HSE06 against r²SCAN": {"on_each_member's_sign": {"agree": 1, "disagree": 0, "too_close_to_tell": 1}, "on_each_pair's_order": {"agree": 1, "disagree": 0}, "mean_difference": 0.02, "mean_absolute_difference_as_percent_of_the_mean_size": 6.8, "mean_absolute_difference_in_changes_between_members_as_percent_of_their_mean_size": 0.0}, "PBEsol against r²SCAN": {"on_each_member's_sign": {"agree": 1, "disagree": 0, "too_close_to_tell": 1}, "on_each_pair's_order": {"agree": 1, "disagree": 0}, "mean_difference": 0.045, "mean_absolute_difference_as_percent_of_the_mean_size": 15.3, "mean_absolute_difference_in_changes_between_members_as_percent_of_their_mean_size": 1.7}}}]}